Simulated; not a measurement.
{"formula": "Ga4SnSb2Se", "space_group": "I-42m", "property": "point defect", "of": {"defect": "Sn vacancy"}, "method": {"name": "HSE06 supercell at one k-point, with the atoms held where r²SCAN+rVV10 left them after a search in PBEsol, and corrected for its size", "program": "VASP 6.6.1, with our DFT code for the band gap and the permittivities, our DFT code for the step to the valence-band top, and pydefect 0.10.1 for the correction", "known_error": "Seven anion vacancies' levels were 0.5 eV from measured ones on average. Any check of this hybrid's levels against measurement, here or in the notes, used r²SCAN's step from the supercell's highest filled level to the valence-band top. None was repeated with the hybrid's own step, which is used here. That step is calculated in our DFT code, and is taken to be the same in VASP."}, "notes": ["The remaining notes are on the crystal's structure and ground state.", "The ground state's two gaps alone don't show whether spin–orbit coupling has inverted the bands.", "With spin–orbit coupling a gap in r²SCAN+rVV10 is usually too narrow, unless the bands are inverted, so it needn't be nearer the real one than the gap without."], "caution": "Some of these results are doubtful; see the notes after them.", "values": {"host_band_gap_eV": 0.67, "stable_charges": [0, -1, -2], "transition_levels": [{"charges": "0/-1", "above_valence_band_eV": null, "below_conduction_band_eV": null}, {"charges": "-1/-2", "above_valence_band_eV": 0.45, "below_conduction_band_eV": 0.22}]}, "structure": {"cell": {"a": 6.032, "c": 12.081}, "sites": [["Ga", "8i", 0.2473, 0.2473, 0.3778], ["Sn", "2a", 0, 0, 0], ["Sb", "4d", 0, 0.5, 0.25], ["Se", "2b", 0, 0, 0.5]], "relaxed_in": "r²SCAN+rVV10", "starting_structure": "a calculated one from the Alexandria database"}, "ground_state": {"method": "r²SCAN+rVV10", "program": "our DFT code", "energy_above_hull_meV_per_atom": 47, "magnetic_order": "none"}, "notes_on_the_results": {"notes": ["Charges from +4 to −4 were calculated, in a supercell of 48 atoms whose images lie 11.3 Å apart. There, at one mean-value k-point, away from Γ, VASP relaxed 29 defect structures with PBEsol, and then, with r²SCAN+rVV10, the best at each charge that the defect held. A relaxation stops, often at its first step in the second functional, once it is predicted to gain under 4 meV more in the first or 8 meV in the second, and that gain is counted. One that runs out of steps may have up to 50 meV left. The size correction (after Kumagai and Oba) uses a static permittivity of 16.0 to 17.5 by axis, from our DFT code's perturbation theory with r²SCAN. That functional gives this crystal a direct gap of only 0.35 eV, so the permittivity is a rough one, from a coarse k-mesh that avoids the points of high symmetry.", "VASP then ran HSE06 on five of the defect's structures and on the perfect cell, with the atoms held. Those are the states that were stable in r²SCAN or might become so, and the hybrid hasn't tested any other charge. The valence-band top is the perfect cell's highest level, moved by HSE06's own step from its k-point to the true top, and the gap of 0.7 eV is HSE06's by our DFT code. These values leave out spin–orbit coupling, which narrows the ground state's gap by 0.12 eV. The step from the perfect cell's highest filled level to the valence-band top is 0.39 eV, by two HSE06 runs in our DFT code on r²SCAN+rVV10's structures: the perfect supercell at its one k-point, and the crystal's own cell on a k-mesh. Having only one k-point shifts that level, usually downwards through the exact exchange, and counting the step from it cancels that error.", "A carrier is widely spread in the hybrid. In so small a cell its exchange with itself and the size correction then make its level too deep, so that isn't settled. In our tests such acceptors came out 0.15 to 0.35 eV deeper than measured.", "As the Fermi level rises through the gap, the defect's charge goes from 0 to −1, then −2. (0/−1) isn't settled, and came out 0.11 eV above the valence-band top and 0.56 eV below the conduction-band bottom. (−1/−2) lies 0.45 eV above the valence-band top and 0.22 eV below the conduction-band bottom. No positive state was found to be stable in the gap (though the crossing (+2/0) lies only 0.12 eV inside the valence band).", "Counting from the valence-band top, the study from r²SCAN+rVV10's energies, in the same gap, has (0/−1) at 0.00 eV; (−1/−2) at 0.32 eV.", "At a charge of 0, one Ga atom nearby moves 3.0 Å, into the empty site, and then has 3 Ga at 2.44 to 2.48 Å. At a charge of −1, with one unpaired electron and 52% of the atoms' spin on two Sb, one Ga atom nearby moves 3.0 Å, into the empty site, and then has 3 Ga at 2.46 Å. At a charge of −2, one Ga atom nearby moves 3.0 Å, into the empty site, and then has 3 Ga at 2.45 Å.", "At a charge of 0 a carrier has a wide orbital, which in so small a cell gains up to 0.10 eV too much by exchange with itself, so it may be bound that much less.", "That near the conduction-band bottom, and at so high a charge, (−1/−2) may not lie in the gap at all, given the error of the correction for the cell's size.", "At a charge of 0, −1 and −2 it has in effect become Ga on Sn's site beside a vacancy of Ga. No barrier to that change was calculated, so a plain vacancy may persist, with other levels. Only the nearest neighbours are listed, so longer bonds may be left out.", "The remaining notes are on the crystal's structure and ground state.", "In r²SCAN+rVV10, a gap as narrow as this crystal's is often half the real one, or less."]}, "run_times": {"this_property": ["Our DFT code, r²SCAN single point, 2 runs (8 atoms): 7 s (75 k-points) and 12 s (200 k-points) on 4 vCPUs (AMD EPYC).", "Our DFT code, r²SCAN single point with band energies, 4 runs (8 atoms, 5×5×5 k-mesh): from 6 s (bands at 4 k-points) to 19 s (bands at 70 k-points) on 4 vCPUs, summing to 44 s.", "Our DFT code, HSE06 single point with band energies (8 atoms, 75 k-points, bands at 2 k-points): 41 s on 16 vCPUs (AMD EPYC).", "Our DFT code, r²SCAN DFPT permittivity and Born charges with their ground state (8 atoms, 75 k-points): 9.6 min on 4 vCPUs (AMD EPYC 9R45).", "Our DFT code, r²SCAN DFPT Γ-point phonons with their ground state (8 atoms, 75 k-points): 12 min on 16 vCPUs (AMD EPYC).", "pydefect, finite-size charge corrections, 37 runs: 2 to 3 s each on 4 vCPUs, summing to 81 s.", "Our DFT code, HSE06 single point of the perfect supercell for the step to the valence-band top (48 atoms, 1 k-point): 25 s on 16 vCPUs (Intel Xeon).", "Our DFT code, HSE06 single point with band edges for the step to the valence-band top (8 atoms, 100 k-points): 21 s on 16 vCPUs (Intel Xeon).", "Its runs, timed or not, include those on the perfect crystal, and the semilocal search for the defect's structures."]}}